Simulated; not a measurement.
{"formula": "V2OF4", "space_group": "C2/c", "property": "altermagnetism and spin splitting", "method": {"name": "r²SCAN+U (U = 1 eV on V)", "program": "dft", "known_error": "Its classing of a given order agreed with a second analysis for all 137 antiferromagnets in our tests, so it is as sure as the calculated order and structure."}, "notes": ["These values belong to the calculated collinear order, which may well not be the real one, and another order would have others.", "The remaining notes are on the crystal's structure and ground state.", "In our tests on five chlorides and bromides, the gap in r²SCAN with a U was up to 1.5 eV too narrow. We have tested no fluoride, whose gap may be several eV too narrow.", "r²SCAN+U can choose the wrong magnetic order, or give one to a crystal that really has none."], "structure": {"cell": {"a": 12.613, "b": 4.823, "c": 5.559, "beta": 104.22}, "sites": [["V", "8f", 0.136, 0.2429, 0.281], ["O", "4e", 0, 0.1367, 0.25], ["F", "8f", 0.1136, 0.4162, 0.9532], ["F", "8f", 0.2022, 0.0826, 0.631]], "relaxed_in": "r²SCAN+U (U = 1 eV on V)", "starting_structure": "a calculated one from the Alexandria database"}, "values": {"is_altermagnet": false, "largest_spin_moment_within_a_sphere_μB": 1.48, "best_other_order_less_best_altermagnet_meV_per_magnetic_atom": -191}, "ground_state": {"method": "r²SCAN+U", "program": "dft", "energy_above_hull_meV_per_atom": 68, "magnetic_order": "antiferromagnetic"}, "notes_on_the_results": {"notes": ["In the calculated order, spins are opposed in half of the V–V pairs at 3.28 Å and in none at 3.36 Å. The real crystal's pattern can be another.", "It isn't an altermagnet, since a translation takes one spin's atoms to the other's, which makes the two spins' bands the same at every k-point. Of the orders that were searched, the best altermagnet lies 191 meV per V higher. That compares the best order of each sort on the structure and k-points of the search's rougher runs, and so leaves out what each gains by relaxing."]}}